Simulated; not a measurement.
{"formula": "Sc4CoAu", "space_group": "C2/c", "property": "optical response and colour of a metal", "method": {"name": "r²SCAN", "program": "dft", "known_error": "In our tests on 21 metals, its reflectance near 633 nm missed the measured one by 4 percentage points in the median, but by 19 to 28 in copper, TiN and AuAl₂, and in an earlier test by 38 in VN."}, "notes": ["The spectrum is that of independent particles, without local fields or spin–orbit coupling. The free electrons' damping isn't calculated, but taken as 0.1 eV. The transitions between bands are smeared by 0.1 eV, and their lifetimes, which would smooth peaks and dips, are left out.", "A reflectance is a flat surface's at normal incidence, and the colour is that of its mirror reflection in daylight. They and ε are means over polarisations. The film is free-standing and has that mean ε, and the sunlight is AM1.5G. The sphere is far smaller than the wavelength, and a value for a range is a mean over photon energy. The dip is the lowest clear local minimum from 390 to 750 nm, and its place is only rough.", "The lowest plasmon is taken as the first energy at which ε₁ rises through zero with an ε₂ under 2, or under 5 if that zero is sharp. The strongest peak of energy loss can lie far higher. Over 8 eV ε₁ often grazes zero, so the plasmon can be many eV wide, and another zero could have counted. Its energy hasn't been tested against measurement.", "The remaining notes are on the crystal's structure and ground state.", "r²SCAN puts the magnetic metals Cr, Fe and Co too low in energy beside many of their compounds, so one that has been made can seem unstable, most of all where that element is among its competing phases."], "values": {"unscreened_plasma_energy_of_free_electrons_eV": 2.06, "least_unscreened_plasma_energy_over_polarisations_eV": 1.91, "polarisation_of_plasmon_and_onset": "in the direction in which the crystal conducts best", "lowest_plasmon_eV": 12.71, "interband_onset_eV": null, "reflectance_percent": {"450 nm": 43, "550 nm": 48, "633 nm": 50, "650 nm": 50}, "permittivity_at_633_nm": {"ε1": 1.4, "ε2": 17}, "dip_in_reflectance": {"wavelength_nm": 460, "reflectance_percent": 43}, "interband_ε2": {"0.5 eV": 60, "0.75 eV": 39, "1 eV": 31, "1.25 eV": 24, "1.5 eV": 20, "2 eV": 17, "3 eV": 15, "5 eV": 6.2}, "colour_CIELAB": {"L*": 75, "a*": 0, "b*": 5, "C*": 5}, "sunlight_absorbed_by_an_opaque_piece_percent": 47, "daylight_through_a_10_nm_film_percent": 29, "width_of_hyperbolic_range_eV": 0.0, "absorption_of_a_small_sphere_in_water_um2_per_um3": {"400 to 700 nm": 16, "700 to 1350 nm": 6.5}, "mean_interband_ε2_from_800_to_2500_nm": 33}, "structure": {"cell": {"a": 7.976, "b": 11.403, "c": 5.545, "beta": 105.09}, "sites": [["Sc", "8f", 0.1056, 0.1664, 0.0411], ["Sc", "8f", 0.2047, 0.4228, 0.4047], ["Co", "4e", 0, 0.0017, 0.25], ["Au", "4e", 0, 0.6336, 0.25]], "relaxed_in": "r²SCAN", "starting_structure": "a calculated one from the Alexandria database"}, "ground_state": {"method": "r²SCAN", "program": "dft", "energy_above_hull_meV_per_atom": 50, "magnetic_order": "none"}, "notes_on_the_results": {"notes": ["The free electrons' plasma energy is 2.06 eV (2.2 at 19° from a, 2.0 at 34° from c and 1.9 along b). The plasmon is given for light polarised in the direction in which the crystal conducts best. That polarisation's ε₁ first rises through zero at 1.21 eV, but with an ε₂ of 22 that is too damped to count as a plasmon. The lowest zero that is sharp, or has little loss, is the plasmon at 12.71 eV.", "For light polarised in the direction in which the crystal conducts best, the ε₂ of the transitions between bands is already over 1 at 0.3 eV, the lowest energy that is looked at, so no onset is given. A clear window, in which it stays under 1 just above the plasmon, is looked for only where the plasmon lies under 5 eV.", "At 633 nm, by axis, ε is −0.33 + 18i along b, 0.78 + 17i at 26° from c and 3.7 + 16i at 41° from a. Depending on the polarisation, the reflectance runs from 47 to 52%, a contrast of 5 points.", "The absorption of a small sphere of it in water has no strong, clear peak between 0.5 and 5 eV, but rises to 70 μm² per μm³ by 5 eV. The sphere's plasmon needs ε₁ near −3.5 and a small ε₂.", "From 1.92 eV to 2.64 eV, ε₁ is negative for one polarisation and positive for another, and that is the widest of several such stretches. But to count as hyperbolic it has to be larger in size than ε₂ in both, and no such range is 0.05 eV wide. Within that stretch it comes nearest at 2.44 eV, where ε is −1.6 + 15i along c and 2.3 + 13i perpendicular to the bc plane."]}, "run_times": {"this_property": ["r²SCAN single point with independent-particle optics (12 atoms, 270 k-points, 135-point k-mesh for the optics, 202 bands, k·p interpolation between the k-points): 52 s on 16 vCPUs (AMD EPYC)."]}}